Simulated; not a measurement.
{"formula": "FeIr3", "space_group": "Imm2", "property": "electric field gradients and quadrupole couplings", "method": {"name": "r²SCAN", "program": "dft", "known_error": "These runs use the DFT code's usual PAW data, as the ground state did."}, "notes": ["The gradients are for atoms at rest. Vzz is the tensor's principal value of largest size. A coupling is the size of eQVzz/h, for the isotope's tabulated quadrupole moment Q (Stone, IAEA, INDC(NDS)-0833, 2021). A site's number counts its element's sites in the structure's order.", "Spin–orbit coupling is left out, which can move the gradients at and beside Ir. In our tests it moved some heavy elements' by next to nothing, and Bi's in Bi₂Se₃ by over half.", "The gradients are those of the magnetic state, whose order, uneven filling of the orbitals or slight distortion can give a site a gradient or an asymmetry that the structure's symmetry forbids. Where it makes a site's atoms differ, the largest is given. An NQR line leaves out the hyperfine field of that order, which would split it.", "The remaining notes are on the crystal's structure and ground state.", "r²SCAN puts the magnetic metals Cr, Fe and Co too low in energy beside many of their compounds, so one that has been made can seem unstable, most of all where that element is among its competing phases.", "A non-collinear magnetic order, of which none was calculated, may be lower.", "r²SCAN can give a metal moments that are too large, or that the real one lacks, and can choose the wrong order."], "caution": "Some of these results are doubtful; see the notes after them.", "values": {"sites": {"Fe": {"Vzz_1e21_V_per_m2": -1.38, "asymmetry": 0.32}, "Ir1": {"Vzz_1e21_V_per_m2": 1.67, "asymmetry": 0.49, "Vzz_axis": "along a (towards a neighbouring Ir)", "isotope": "191Ir", "quadrupole_coupling_size_MHz": 33.0, "highest_NQR_line_MHz": 17.1}, "Ir2": {"Vzz_1e21_V_per_m2": -2.61, "asymmetry": 0.67, "Vzz_axis": "at 68° to its shortest bond (to Fe)", "isotope": "191Ir", "quadrupole_coupling_size_MHz": 51.5, "highest_NQR_line_MHz": 27.6}}}, "structure": {"cell": {"a": 2.718, "b": 8.65, "c": 4.703}, "sites": [["Fe", "2a", 0, 0, 0], ["Ir", "2b", 0, 0.5, 0.0025], ["Ir", "4d", 0, 0.2494, 0.6763]], "relaxed_in": "r²SCAN", "starting_structure": "a calculated one from the Alexandria database"}, "ground_state": {"method": "r²SCAN", "program": "dft", "energy_above_hull_meV_per_atom": 1, "magnetic_order": "antiferromagnetic"}, "notes_on_the_results": {"notes": ["At Ir1, a coarser mesh of k-points changes the gradient by 6%.", "At Ir2, a coarser mesh of k-points changes the gradient by 10%.", "By Löwdin's projections in the DFT code, Ir1's d orbitals hold 7.95 electrons, and dxy + dx²−y² − (dxz + dyz)/2 − dz² is +0.05, with z along the axis of Vzz; Ir2's d orbitals hold 7.93 electrons, and dxy + dx²−y² − (dxz + dyz)/2 − dz² is +0.06, with z along the axis of Vzz. These counts move charge from anions to cations, so they compare only between sites with like neighbours, and to about 0.03 electron. A positive imbalance makes Vzz more positive, but uneven p orbitals, which aren't counted, often outweigh it.", "The gradient at Ir1 and Ir2 is less sure than the known error says.", "At Fe, a coarser mesh of k-points may change the gradient by up to a quarter, or by 0.04 × 10²¹ V/m² where it is small."]}, "run_times": {"this_property": ["r²SCAN single point with electric field gradients (8 atoms, 3,528 k-points, spin-polarised): 73 s on 16 vCPUs (Intel Xeon).", "r²SCAN single point with electric field gradients on a coarser k-mesh as a check (8 atoms, 1,716 k-points, spin-polarised): 69 s on 16 vCPUs (Intel Xeon).", "r²SCAN single point (8 atoms, 1,920 k-points, spin-polarised): 79 s on 16 vCPUs (AMD EPYC).", "Together these used 59 vCPU-minutes."]}}